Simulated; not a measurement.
{"fragment": "CHNH2", "formula": "CH3N", "face": "Al₃Sc(111)", "about": "Part of a network of reactions for the thermal atomic layer deposition of Al3Sc on itself. The slab was cut from the crystal at rev-vdW-DF2's lattice (a = 4.094 Å), and is 7.3 Å thick, with its lowest 50% of atoms held and Al and Sc outermost. In rev-vdW-DF2 it had the lowest surface energy of 9 endings of 5 low-index faces that aren't polar, each in its smallest cell, at chemical potentials midway between those of the film's equilibria with its two neighbouring solids. In rev-vdW-DF2's tests of this slab with Cl, CO and an adatom, a finer k-mesh than the energies' moved an energy of adsorption by up to 0.03 eV (2.3%), a wider cell (where the site was the same) by 0.04 eV (2.8%), and more held layers by 0.11 eV (7.6%), where the percentages are of those energies' mean size.", "method": "Plane-wave PAW DFT. rev-vdW-DF2 made the structures and vibrations, from starts that learned potentials proposed, and r²SCAN+rVV10, optB88-vdW and RPBE are single points on those structures. optB88-vdW is close kin to rev-vdW-DF2, so their agreement shows little, and RPBE has no dispersion, so it binds large fragments too weakly. A star marks what is adsorbed. Each fragment is alone in its cell on a clean face, where a film that grows is crowded and rough. Energies are electronic, with no zero-point energy unless they say so. The slab is Al48Sc16, with its lowest 32 atoms held, in a cell of 1.16 nm² by 22.5 Å, with a dipole correction. Its k-mesh is 2×2 shifted for structures and 3×3 shifted for energies, which are extrapolated from a Gaussian smearing of 0.2 eV. Each energy had a search for lower electronic states. rev-vdW-DF2's also tested for a magnet, and the other methods have spin only where it found one. Free molecules and solids were relaxed in rev-vdW-DF2 too, in cells and meshes of their own, and each method has one cutoff for them and the slab. Atoms count as bonded within 1.22 times the sum of their covalent radii plus 0.1 Å, and hollows of different stacking aren't told apart. Wavenumbers are with the slab held still, so by the reduced mass the stretch of a bond to one of its atoms is too low, by up to about half where that atom is much the lighter.", "search": "The learned potential PET-MAD relaxed 40 starts, which were made by docking it at random sites. It then tried 16 changes to the lowest. Another learned potential relaxed 96 more starts. DFT relaxed 2 of the proposed structures.", "known_errors": ["Against 9 binding energies of H, O and small molecules on Ru, Rh and Ir, derived from measurements, the mean absolute error was 0.33 eV (29% of the mean size) in rev-vdW-DF2, 0.49 (43%) in r²SCAN+rVV10, 0.33 (29%) in optB88-vdW and 0.29 (25%) in RPBE. In rev-vdW-DF2, all of them were too strong. RPBE's error is mostly that of NH₃ and two alkanes, which it binds too weakly or not at all. In rev-vdW-DF2, 7 differences between them of over 0.2 eV (0.61 on average) were 25% off, and 100% had the right sign. So rev-vdW-DF2 missed our pass mark (0.2 eV and 25%, with differences under 50% off and 85% right in sign). Trends between faces are barely tested. No measured case had a halogen, a precursor or a large ligand, or was on Mo or a compound.", "A random 75 early fragments were searched again, about three times as hard and from another seed. In rev-vdW-DF2 that found a state over 0.1 eV lower (3% of a mean formation energy) in 6 of them, by at most 0.8 eV. The larger ones among them had had about 50 to 65 starts on PET-MAD, where later ones have 112."], "formation_energy_eV": {"reaction": "CH4(g) + NH3(g) → CHNH2* + 2 H2(g)", "rev-vdW-DF2": 0.67, "r²SCAN+rVV10": 0.75, "optB88-vdW": 0.63, "RPBE": 1.44, "range": "0.81 eV, 93% of their mean size (0.12 eV without RPBE)", "signs": "agree"}, "in_rev-vdW-DF2": {"bonded": "C to 2 Al and 1 Sc; N to 1 Sc", "bonds_to_the_slab_Å": {"C1–Al(s)": [2.1, 2.1], "C1–Sc(s)": [2.29], "N3–Sc(s)": [2.23]}, "own_bonds_Å": {"C1–H2": 1.1, "C1–N3": 1.47, "N3–H4": 1.02, "N3–H5": 1.02}, "bader_charge_e": -1.34, "bader_charges_e": {"C1": -1.02, "H2": 0.03, "N3": -1.08, "H4": 0.37, "H5": 0.37}, "work_function_eV": {"clean": 4.43, "with_it": 3.86}, "d_band_centre_of_the_bonded_atoms_when_clean_eV": 1.95, "largest_move_of_a_slab_atom_Å": 0.15, "wavenumbers_cm-1": "144 215 356 407 434 513 599 800 1001 1115 1146 1565 2913 3353 3427", "poses_and_their_eV_above_it_on_the_structures_mesh": [["C to 2 Al and 1 Sc; N to 1 Sc", 0.0], ["C to 2 Al and 1 Sc; N to 1 Sc", 0.07]], "structure_Å": "C1 0.00 0.00 1.30; H2 -0.80 0.46 1.92; N3 1.07 -0.62 2.09; H4 1.61 0.04 2.66; H5 0.78 -1.41 2.66; Sc(s) 1.60 -0.93 -0.06; Al(s) -1.27 -1.07 0.00; Al(s) 0.29 1.63 0.00"}, "run_times": ["a search for a fragment's poses with the learned potential PET-MAD (69 atoms): 180 s on 16 vCPUs (AMD EPYC).", "relaxations with a learned potential, and not DFT (69 atoms): 12 s on one shared H100.", "rev-vdW-DF2 relaxation of a slab, 3 runs (64 to 69 atoms): 17 to 48 s each on 16 vCPUs (AMD EPYC).", "rev-vdW-DF2 single point on a slab, with a search for lower electronic states, 3 runs (64 to 69 atoms): 12 to 208 s each on 16 vCPUs (AMD EPYC).", "r²SCAN+rVV10 single point on a slab, with a search for lower electronic states, 2 runs (64 to 69 atoms): 69 to 83 s each on 16 vCPUs (AMD EPYC).", "optB88-vdW single point on a slab, with a search for lower electronic states, 2 runs (64 to 69 atoms): 29 to 52 s each on 16 vCPUs (AMD EPYC).", "RPBE single point on a slab, with a search for lower electronic states, 2 runs (64 to 69 atoms): 25 to 27 s each on 16 vCPUs (AMD EPYC).", "rev-vdW-DF2 force constants of an adsorbate by finite differences in the DFT code (69 atoms): 638 s on 16 vCPUs (AMD EPYC)."]}